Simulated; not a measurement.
{"formula": "LiVHP2O7", "space_group": "P-1", "property": "refractive index and optical absorption", "method": {"name": "r²SCAN+U by independent particles, moved to HSE06's gap, without excitons, local fields, phonons or spin–orbit coupling", "program": "dft", "known_error": "We have no test on magnets, and in our tests on 54 other crystals with direct gaps over 1.2 eV, it missed the refractive index measured below the gap by 3% on average."}, "notes": ["In a magnet one shift for all transitions is crude, and those within an ion's own shell, which colour many such crystals, are missing.", "The onsets share the error of HSE06's gap. In our tests on seven magnetic oxides of Ti or V, HSE06's gap was 0.9 to 2.2 eV wider than the measured one.", "The remaining notes are on the crystal's structure and ground state.", "In our tests on oxides, the gap in r²SCAN with a U missed measured ones by 0.5 eV on average, and was about as often too wide as too narrow.", "r²SCAN+U can choose the wrong magnetic order, or give one to a crystal that really has none."], "caution": "Some of these results are doubtful; see the notes after them.", "values": {"refractive_index_at_long_wavelengths": 1.65, "electronic_permittivity": 2.72, "refractive_index_at_589_nm": 1.66, "refractive_index_at_589_nm_by_polarisation": {"at 47° from c": 1.64, "at 23° from b": 1.66, "at 49° from c": 1.69}, "birefringence_at_long_wavelengths": 0.052, "birefringence_at_589_nm": 0.053, "abbe_number": 69, "onset_of_direct_absorption_at_1_per_μm_eV": 4.87, "onset_above_band_gap_eV": 0.88, "onset_of_direct_absorption_at_10_per_μm_eV": 8.11, "direct_absorption_at_589_nm_per_μm": 0, "efficiency_of_an_ideal_solar_cell_0.5_μm_thick_by_direct_absorption_percent": 0.0}, "structure": {"cell": {"a": 6.385, "b": 6.492, "c": 6.543, "alpha": 69.18, "beta": 86.96, "gamma": 82.57}, "sites": [["Li", "2i", 0.0984, 0.2821, 0.1546], ["V", "2i", 0.3495, 0.403, 0.7203], ["H", "2i", 0.1592, 0.8435, 0.5035], ["P", "2i", 0.1542, 0.7218, 0.2379], ["P", "2i", 0.3968, 0.8602, 0.8216], ["O", "2i", 0.021, 0.381, 0.8248], ["O", "2i", 0.072, 0.8805, 0.3649], ["O", "2i", 0.2429, 0.887, 0.0222], ["O", "2i", 0.2706, 0.7324, 0.7234], ["O", "2i", 0.3266, 0.5493, 0.3664], ["O", "2i", 0.4126, 0.0949, 0.678], ["O", "2i", 0.3999, 0.2737, 0.0703]], "relaxed_in": "r²SCAN+U (U = 1 eV on V)", "starting_structure": "a calculated one from the Materials Project"}, "ground_state": {"method": "r²SCAN+U", "program": "dft", "energy_above_hull_meV_per_atom": 49, "magnetic_order": "antiferromagnetic"}, "notes_on_the_results": {"notes": ["Every transition is moved up by 0.96 eV, which makes the least direct gap 4.00 eV, as in HSE06. That is also its band gap, to within 0.02 eV.", "The transition across r²SCAN+U's least direct gap, at Γ, is forbidden or nearly so: its Kane energy 2|p|²/m is under 0.01 eV. No transition at that point up to 3.0 eV higher has a mean Kane energy of 1 eV.", "Direct absorption that is under 1 per μm, but can still matter in a thick piece, begins at the least direct gap of 4.00 eV.", "Some polarisation reaches 1 per μm at 4.70 eV, but from 5.16 to 5.42 eV none does, and only at 5.69 eV do they all. The first polarisation lies at 25° from b and the last at 29° from b, 35° apart. In between, the strongest absorption falls back to 0.51 per μm, at 4.80 eV.", "Up to 11 eV, the mean ε₂, smoothed by 0.1 eV, has a peak of 0.22 at 5.9 eV.", "A weaker band lies below the main absorption, and the onset at 1 per μm may be either's."]}, "run_times": {"this_property": ["HSE06 single point with band energies (24 atoms, 3×3×3 k-mesh, bands at 8 k-points, spin-polarised): 72 s on 16 vCPUs (Intel Xeon).", "r²SCAN+U single point with independent-particle optics (24 atoms, 180 k-points, 90-point k-mesh for the optics, 140 bands, k·p interpolation between the k-points, spin-polarised): 3.9 min on 16 vCPUs (Intel Xeon).", "r²SCAN+U single point with independent-particle optics (24 atoms, 180 k-points, 1 k-point for the optics, 45 empty bands, spin-polarised): 3.1 min on 16 vCPUs (Intel Xeon).", "Together these used 2.2 vCPU-hours."]}}